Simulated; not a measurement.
{"series": "Responses to fields and strains: ZrO2 with 2 Y on cation sites and 2 X on cation sites, in a cell of 32 formula units, stress-free", "what_changes": "the element X", "about": "These values are gathered from the members' own records, and the series may have further members that aren't given here. A pair of members is compared in the methods that have both. The methods disagree on it if two put it in opposite orders, each by more than any stated margin, and it's otherwise too close to tell if one is within that margin. Signs are counted likewise. A percentage is null where the mean size is within the margin. Agreement between methods doesn't show that they're right.", "quantities": [{"quantity": "the polar phase's mean static permittivity", "methods_and_checks": ["DFT, for one domain at 0 K, from structures that the learned potential PET-MAD proposed. Each functional has its own relaxations. Against measurements, the static permittivity of stress-free cells in r²SCAN+rVV10 had errors of −31 to +145% (8 values) in HfO2 and its alloys and −11 to +27% (6 values) in ZrO2 and its alloys."], "members": [{"member": "Nb", "r²SCAN+rVV10": 26.0, "r²SCAN": 27.0, "PBEsol": 27.4, "LDA": 25.4, "HSE06": 26.0}, {"member": "Ta", "r²SCAN+rVV10": 25.4, "r²SCAN": 26.3, "PBEsol": 26.7, "LDA": 24.8, "HSE06": 25.2}, {"member": "V", "note": "In r²SCAN and HSE06 the polar cell lies 29 to 34% of the way from the pure phase to the tetragonal phase, so its piezoelectric constants can be far from an undistorted one's. The polar phase's ions don't respond linearly to fields of ±1 MV/cm in r²SCAN+rVV10, so its linear values may hold only for much smaller ones.", "r²SCAN+rVV10": 39.9, "r²SCAN": 42.9, "PBEsol": 34.5, "LDA": 32.7, "HSE06": 42.4}], "agreement": {"margin": 0.3, "all methods": {"on_each_member's_sign": {"agree": 3, "disagree": 0}, "on_each_pair's_order": {"agree": 3, "disagree": 0}}, "r²SCAN against r²SCAN+rVV10": {"on_each_member's_sign": {"agree": 3, "disagree": 0}, "on_each_pair's_order": {"agree": 3, "disagree": 0}, "mean_difference": 1.63, "mean_absolute_difference_as_percent_of_the_mean_size": 5.4, "mean_absolute_difference_in_changes_between_members_as_percent_of_their_mean_size": 14.5}, "PBEsol against r²SCAN+rVV10": {"on_each_member's_sign": {"agree": 3, "disagree": 0}, "on_each_pair's_order": {"agree": 3, "disagree": 0}, "mean_difference": -0.9, "mean_absolute_difference_as_percent_of_the_mean_size": 8.9, "mean_absolute_difference_in_changes_between_members_as_percent_of_their_mean_size": 46.9}, "LDA against r²SCAN+rVV10": {"on_each_member's_sign": {"agree": 3, "disagree": 0}, "on_each_pair's_order": {"agree": 3, "disagree": 0}, "mean_difference": -2.8, "mean_absolute_difference_as_percent_of_the_mean_size": 9.2, "mean_absolute_difference_in_changes_between_members_as_percent_of_their_mean_size": 45.5}, "HSE06 against r²SCAN+rVV10": {"on_each_member's_sign": {"agree": 3, "disagree": 0}, "on_each_pair's_order": {"agree": 3, "disagree": 0}, "mean_difference": 0.767, "mean_absolute_difference_as_percent_of_the_mean_size": 3.0, "mean_absolute_difference_in_changes_between_members_as_percent_of_their_mean_size": 18.6}}}, {"quantity": "the polar phase's e33, in C/m²", "methods_and_checks": ["DFT, for one domain at 0 K, from structures that the learned potential PET-MAD proposed. Each functional has its own relaxations. Signs are for an axis along the polarisation, as counted from the fluorite structure. This quantity wasn't checked against measurements in HfO2 or ZrO2."], "members": [{"member": "Nb", "r²SCAN+rVV10": -1.75, "r²SCAN": -1.59, "PBEsol": -1.61, "LDA": -1.82, "HSE06": -1.5}, {"member": "Ta", "r²SCAN+rVV10": -1.7, "r²SCAN": -1.53, "PBEsol": -1.57, "LDA": -1.79, "HSE06": -1.43}, {"member": "V", "note": "In r²SCAN and HSE06 the polar cell lies 29 to 34% of the way from the pure phase to the tetragonal phase, so its piezoelectric constants can be far from an undistorted one's. The polar phase's ions don't respond linearly to fields of ±1 MV/cm in r²SCAN+rVV10, so its linear values may hold only for much smaller ones.", "r²SCAN+rVV10": -2.98, "r²SCAN": -1.9, "PBEsol": -1.11, "LDA": -1.87, "HSE06": -0.67}], "agreement": {"margin": 0.015, "all methods": {"on_each_member's_sign": {"agree": 3, "disagree": 0}, "on_each_pair's_order": {"agree": 1, "disagree": 2}}, "r²SCAN against r²SCAN+rVV10": {"on_each_member's_sign": {"agree": 3, "disagree": 0}, "on_each_pair's_order": {"agree": 3, "disagree": 0}, "mean_difference": 0.47, "mean_absolute_difference_as_percent_of_the_mean_size": 21.9, "mean_absolute_difference_in_changes_between_members_as_percent_of_their_mean_size": 71.9}, "PBEsol against r²SCAN+rVV10": {"on_each_member's_sign": {"agree": 3, "disagree": 0}, "on_each_pair's_order": {"agree": 1, "disagree": 2}, "mean_difference": 0.713, "mean_absolute_difference_as_percent_of_the_mean_size": 33.3, "mean_absolute_difference_in_changes_between_members_as_percent_of_their_mean_size": 135.9}, "LDA against r²SCAN+rVV10": {"on_each_member's_sign": {"agree": 3, "disagree": 0}, "on_each_pair's_order": {"agree": 3, "disagree": 0}, "mean_difference": 0.317, "mean_absolute_difference_as_percent_of_the_mean_size": 19.8, "mean_absolute_difference_in_changes_between_members_as_percent_of_their_mean_size": 93.8}, "HSE06 against r²SCAN+rVV10": {"on_each_member's_sign": {"agree": 3, "disagree": 0}, "on_each_pair's_order": {"agree": 1, "disagree": 2}, "mean_difference": 0.943, "mean_absolute_difference_as_percent_of_the_mean_size": 44.0, "mean_absolute_difference_in_changes_between_members_as_percent_of_their_mean_size": 160.9}}}, {"quantity": "the polar phase's d33 with its plane clamped, in pm/V", "methods_and_checks": ["DFT, for one domain at 0 K, from structures that the learned potential PET-MAD proposed. Each functional has its own relaxations. Signs are for an axis along the polarisation, as counted from the fluorite structure. This quantity wasn't checked against measurements in HfO2 or ZrO2."], "members": [{"member": "Nb", "r²SCAN+rVV10": -4.82, "r²SCAN": -4.32, "PBEsol": -4.58, "LDA": -5.03, "HSE06": -3.91}, {"member": "Ta", "r²SCAN+rVV10": -4.65, "r²SCAN": -4.13, "PBEsol": -4.43, "LDA": -4.91, "HSE06": -3.71}, {"member": "V", "note": "In r²SCAN and HSE06 the polar cell lies 29 to 34% of the way from the pure phase to the tetragonal phase, so its piezoelectric constants can be far from an undistorted one's. The polar phase's softest strain has a modulus of 41 GPa in r²SCAN+rVV10, 29 GPa in r²SCAN, 51 GPa in PBEsol, 65 GPa in LDA and 18 GPa in HSE06, so the constants d that involve it are uncertain. The polar phase's ions don't respond linearly to fields of ±1 MV/cm in r²SCAN+rVV10, so its linear values may hold only for much smaller ones.", "r²SCAN+rVV10": -9.8, "r²SCAN": -6.28, "PBEsol": -3.18, "LDA": -5.31, "HSE06": -0.83}], "agreement": {"margin": 0.05, "all methods": {"on_each_member's_sign": {"agree": 3, "disagree": 0}, "on_each_pair's_order": {"agree": 1, "disagree": 2}}, "r²SCAN against r²SCAN+rVV10": {"on_each_member's_sign": {"agree": 3, "disagree": 0}, "on_each_pair's_order": {"agree": 3, "disagree": 0}, "mean_difference": 1.51, "mean_absolute_difference_as_percent_of_the_mean_size": 23.6, "mean_absolute_difference_in_changes_between_members_as_percent_of_their_mean_size": 58.6}, "PBEsol against r²SCAN+rVV10": {"on_each_member's_sign": {"agree": 3, "disagree": 0}, "on_each_pair's_order": {"agree": 1, "disagree": 2}, "mean_difference": 2.36, "mean_absolute_difference_as_percent_of_the_mean_size": 36.7, "mean_absolute_difference_in_changes_between_members_as_percent_of_their_mean_size": 124.3}, "LDA against r²SCAN+rVV10": {"on_each_member's_sign": {"agree": 3, "disagree": 0}, "on_each_pair's_order": {"agree": 3, "disagree": 0}, "mean_difference": 1.34, "mean_absolute_difference_as_percent_of_the_mean_size": 25.7, "mean_absolute_difference_in_changes_between_members_as_percent_of_their_mean_size": 92.2}, "HSE06 against r²SCAN+rVV10": {"on_each_member's_sign": {"agree": 3, "disagree": 0}, "on_each_pair's_order": {"agree": 1, "disagree": 2}, "mean_difference": 3.61, "mean_absolute_difference_as_percent_of_the_mean_size": 56.1, "mean_absolute_difference_in_changes_between_members_as_percent_of_their_mean_size": 156.5}}}, {"quantity": "the tetragonal phase's mean static permittivity", "methods_and_checks": ["DFT, for one domain at 0 K, from structures that the learned potential PET-MAD proposed. Each functional has its own relaxations. Against measurements, the static permittivity of stress-free cells in r²SCAN+rVV10 had errors of −31 to +145% (8 values) in HfO2 and its alloys and −11 to +27% (6 values) in ZrO2 and its alloys."], "members": [{"member": "Nb", "r²SCAN+rVV10": 43.8, "r²SCAN": 48.6, "PBEsol": 46.7, "LDA": 37.8, "HSE06": 46.2}, {"member": "Ta", "r²SCAN+rVV10": 47.1, "r²SCAN": 54.2, "PBEsol": 52.2, "LDA": 44.5, "HSE06": 51.8}, {"member": "V", "note": "In HSE06 the tetragonal cell has distorted with the cell's own period, and only 75% of the Hf and Zr that could have eight bonds keep them. That can halve its permittivity. The other methods are in a less distorted form.", "r²SCAN+rVV10": 36.7, "r²SCAN": 39.7, "PBEsol": 39.8, "LDA": 34.4, "HSE06": 38.4}], "agreement": {"margin": 0.4, "all methods": {"on_each_member's_sign": {"agree": 3, "disagree": 0}, "on_each_pair's_order": {"agree": 3, "disagree": 0}}, "r²SCAN against r²SCAN+rVV10": {"on_each_member's_sign": {"agree": 3, "disagree": 0}, "on_each_pair's_order": {"agree": 3, "disagree": 0}, "mean_difference": 4.97, "mean_absolute_difference_as_percent_of_the_mean_size": 11.7, "mean_absolute_difference_in_changes_between_members_as_percent_of_their_mean_size": 39.4}, "PBEsol against r²SCAN+rVV10": {"on_each_member's_sign": {"agree": 3, "disagree": 0}, "on_each_pair's_order": {"agree": 3, "disagree": 0}, "mean_difference": 3.7, "mean_absolute_difference_as_percent_of_the_mean_size": 8.7, "mean_absolute_difference_in_changes_between_members_as_percent_of_their_mean_size": 21.2}, "LDA against r²SCAN+rVV10": {"on_each_member's_sign": {"agree": 3, "disagree": 0}, "on_each_pair's_order": {"agree": 3, "disagree": 0}, "mean_difference": -3.63, "mean_absolute_difference_as_percent_of_the_mean_size": 8.5, "mean_absolute_difference_in_changes_between_members_as_percent_of_their_mean_size": 35.6}, "HSE06 against r²SCAN+rVV10": {"on_each_member's_sign": {"agree": 3, "disagree": 0}, "on_each_pair's_order": {"agree": 3, "disagree": 0}, "mean_difference": 2.93, "mean_absolute_difference_as_percent_of_the_mean_size": 6.9, "mean_absolute_difference_in_changes_between_members_as_percent_of_their_mean_size": 28.8}}}, {"quantity": "the monoclinic phase's mean static permittivity", "methods_and_checks": ["DFT, for one domain at 0 K, from structures that the learned potential PET-MAD proposed. Each functional has its own relaxations. Against measurements, the static permittivity of stress-free cells in r²SCAN+rVV10 had errors of −31 to +145% (8 values) in HfO2 and its alloys and −11 to +27% (6 values) in ZrO2 and its alloys."], "members": [{"member": "Nb", "r²SCAN+rVV10": 20.7, "r²SCAN": 21.0, "PBEsol": 21.5, "LDA": 20.2, "HSE06": 20.2}, {"member": "Ta", "r²SCAN+rVV10": 20.2, "r²SCAN": 20.5, "PBEsol": 21.0, "LDA": 19.8, "HSE06": 19.7}, {"member": "V", "r²SCAN+rVV10": 21.5, "r²SCAN": 21.9, "PBEsol": 22.7, "LDA": 22.0, "HSE06": 21.2}], "agreement": {"margin": 0.2, "all methods": {"on_each_member's_sign": {"agree": 3, "disagree": 0}, "on_each_pair's_order": {"agree": 3, "disagree": 0}}, "r²SCAN against r²SCAN+rVV10": {"on_each_member's_sign": {"agree": 3, "disagree": 0}, "on_each_pair's_order": {"agree": 3, "disagree": 0}, "mean_difference": 0.333, "mean_absolute_difference_as_percent_of_the_mean_size": 1.6, "mean_absolute_difference_in_changes_between_members_as_percent_of_their_mean_size": 7.7}, "PBEsol against r²SCAN+rVV10": {"on_each_member's_sign": {"agree": 3, "disagree": 0}, "on_each_pair's_order": {"agree": 3, "disagree": 0}, "mean_difference": 0.933, "mean_absolute_difference_as_percent_of_the_mean_size": 4.5, "mean_absolute_difference_in_changes_between_members_as_percent_of_their_mean_size": 30.8}, "LDA against r²SCAN+rVV10": {"on_each_member's_sign": {"agree": 3, "disagree": 0}, "on_each_pair's_order": {"agree": 3, "disagree": 0}, "mean_difference": -0.133, "mean_absolute_difference_as_percent_of_the_mean_size": 2.2, "mean_absolute_difference_in_changes_between_members_as_percent_of_their_mean_size": 76.9}, "HSE06 against r²SCAN+rVV10": {"on_each_member's_sign": {"agree": 3, "disagree": 0}, "on_each_pair's_order": {"agree": 3, "disagree": 0}, "mean_difference": -0.433, "mean_absolute_difference_as_percent_of_the_mean_size": 2.1, "mean_absolute_difference_in_changes_between_members_as_percent_of_their_mean_size": 15.4}}}]}